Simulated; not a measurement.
{"film": "amorphous In–Sn–Zn oxide (In:Sn:Zn = 3:1:2)", "defect": "one H in an oxygen vacancy", "series": "Single H atoms in oxygen vacancies in amorphous In–Sn–Zn oxide (In:Sn:Zn = 3:1:2), from site to site", "method": "Plane-wave PAW DFT in our DFT code, at the one k-point (¼, ¼, ¼) and at the film's own fixed lattice. r²SCAN found the structures, with the middle of a smooth cutoff at 330 eV in the searches and then at 540 eV. HSE06, DD-PBE0 and HISS are single points at those structures, at 510 eV. DD-PBE0 has 1/ε∞ = 0.251 of exact exchange, by the film's calculated ε∞, and HISS is a double range-separated hybrid. An even number of electrons was relaxed without spin, and then tested for a lower magnetic state in r²SCAN, but in the hybrids only at saddles with a narrow gap. \"HSE06, relaxed\" is no single point, but has each structure converged again in HSE06. At each charge DFT relaxed starting structures about the site, and for a full shell that stayed there a learned potential proposed more. The lowest form at the site was taken, which needn't be the lowest in the cell. Where hops were searched, it then settled, step by step, into any lower minimum that it reaches with its electrons kept, either over less than 0.2 eV or, if that minimum is no hop away, by a way no higher than its lowest hop. Values are for the settled form unless they say otherwise. Only forms with the H on metal were searched, and a hydroxyl beside trapped electrons may lie lower, as one did by 1.1 eV in r²SCAN in a cell of amorphous SnO₂. Further electrons count as the defect's if a metal within 4.2 Å of the H has a good share of them, so their trap may be a new bond beside it. Some starts at −1 moved metals, an O or the H by 1 to 3 Å to make room for one, and how fast such a form arises is unknown. The learned potential followed up only the first round of those starts, and only where that gave a new or lower form. A formation energy has the Fermi level at the conduction edge, counts O from ½O₂ and H from ½H₂ at rest, and has Kumagai and Oba's correction for a charge's images. A level (q/q′) is the Fermi level at which those charges tie. Levels are counted from the same method's conduction edge in the perfect cell, with its atoms at rest, so a negative one is in the gap and a positive one in the band. That edge is at Γ, from a 2×2×2 mesh. Electrons that spread over more than a quarter of the atoms are the band's, and give no value. Atoms' shares and charges, lengths and harmonic wavenumbers are r²SCAN's. A free energy adds the ideal gas and three modes for each atom that comes or goes, and no other change in the film's vibrations or edges. To see whether the glass itself had relaxed, each full shell's form was undone, with any missing O put back in the best of up to 25 holes. A form one hop away wasn't, and may include such a gain. It's the end of one of the lowest few hops, and others may end lower. A metal counts as bonded to O and to H within 2.65 and 2.45 Å for In, 2.6 and 2.35 Å for Sn and 2.5 and 2.25 Å for Zn. A bond to O is broken or made if it passes that by 0.15 Å on both sides. Coordinates are in Å from the O, the vacant site, the H or the middle of two H.", "film's_making": "The film is modelled by 6 cubic and periodic cells of 145 atoms, with no surface and no hydrogen of their own. They're fully oxidised (In at +3, Sn at +4, Zn at +2), so no cation dopes them, and they have no carriers. A learned potential cooled each from a melt, at 30 K/ps from 1,900 to 700 K, at no pressure. Its cations began mixed at random, and cells so small can't show whether they would separate. r²SCAN relaxed the cells to zero pressure, though a cube keeps a shear stress, mostly of 1 to 2 GPa, and aged them: it put a vacancy (neutral, and +2) or a proton at each O, or a hydride beside each metal atom, relaxed, undid that and relaxed again, and kept forms that were over 0.04 eV lower with no O–O or metal–metal bond. A wider search can still find lower ones. A sputtered or ALD film isn't made so, and its structure may differ.", "known_errors": "A random sample of defects was repeated, across some tens of amorphous oxides of In or Sn with various other cations. At the same structures, 34 r²SCAN levels differed in VASP by 0.03 eV, and 70 formation energies by 0.05 (root mean squares; 2 and 4% of the gap). From each method's conduction edge, 136 levels lay on average 0.53 eV higher in r²SCAN than in the RPA with G₀W₀'s edge, and 0.38 higher in HSE06 (20 and 14% of G₀W₀'s gap). DD-PBE0's and HISS's differed from the RPA's by 2 and 4% of it (root mean squares), though their gaps are 19 and 23% wider. None of those was a one-electron level, or that of a hydroxyl's own search. The following tests are of the same methods in amorphous In–Ga–Zn oxides, and not in this film. At 34 sites r²SCAN's search was repeated with twice the effort and another seed. Of their 60 forms, 49 kept their energy within 0.05 eV. Seven came out lower, by up to 0.4 eV (about 30% of r²SCAN's gap), and four higher, by up to 0.75. Forms in five compositions were relaxed again in cells eight times as large, in r²SCAN at the lower cutoff and with no new search. Some bare vacancies then gave their electrons to the band, and fell by 0.4 to 1.5 eV (30% of r²SCAN's gap or more), so the small cell can hold forms that a film wouldn't. They were all three neutral ones whose filled level lay within 0.3 eV of the conduction edge, three of 13 from there to 0.7, and seven of nine at +1 within 0.6, but none of 13 deeper forms. With electrons kept at the defect, 39 levels moved by 0.05 eV (root mean square; 4% of that gap), and 81 formation energies by 0.06, but 20 others, in which more than five atoms move over 0.5 Å, by 0.18 (15%). Those tests were made before starts that rearrange the film were added at −1. With about twice the starts, that form's energy then stayed within 0.05 eV at 11 of 16 sites, fell at two, by up to 0.7 eV (about half of r²SCAN's gap), and rose at three, by up to 0.5. In cells eight times as large, 20 forms with two electrons trapped beside one H were relaxed again too. Five of the nine whose filled level lay over r²SCAN's conduction edge or within 0.3 eV of it gave them to the band, but none of 11 deeper ones. With their electrons kept, their levels moved by 0.05 eV (root mean square; 3% of r²SCAN's gap).", "lab_check": "Nothing that this method gives for defects in this film has been checked against measurements. Against six measured amorphous oxides with Sn or Mg, HSE06's gaps were on average 31% too narrow, and HISS's and DD-PBE0's 12 and 15% off (root mean squares). What follows is of the same method in oxides of In, Ga and Zn alone. We found no measured thermodynamic level or formation energy of this defect in an amorphous film, so those and their trends with composition are unchecked. In crystalline ZnO, r²SCAN makes H on an O site a shallow donor, as is observed. Five of hydrogen's harmonic wavenumbers in crystalline ZnO and In₂O₃ were 5.3% from measured ones in r²SCAN (root mean square, with the stretches' anharmonicity taken out), which just misses our bar of 5%. This defect's two were 8% low and 5% high. HSE06's gap of amorphous InGaZnO₄ is 21% under measured ones, and DD-PBE0's and HISS's are 8 to 9% over.", "cell": {"atoms": "In30 Sn10 Zn20 O85", "side_Å": 12.29, "film's_density_g/cm³": 6.55}, "site": "cell 5, site 111 (In2SnZn), an O that was chosen at random, apart from its cell's others", "that_O_in_the_perfect_film": {"its_metals_(and_how_many_O_each_has)": "Zn at 1.96 Å (4 O), Sn at 2.14 Å (6 O), In at 2.17 Å (5 O), In at 2.34 Å (6 O)", "Bader_charge_e": -1.3, "electron's_potential_energy_over_the_mean_at_O_eV": 0.02, "atoms_within_3.5_Å_xyz": "O 0.00 0.00 0.00; Zn 0.54 -1.44 1.22; Sn -0.79 0.65 -1.88; In 1.75 1.27 -0.22; In -1.85 0.35 1.40; O -0.06 2.35 -0.93; O -2.56 0.90 -0.79; O 2.72 -0.22 0.85; O -1.42 -1.19 -2.28; O -0.59 -0.94 2.74; O -0.86 -2.80 0.70; O -0.72 1.96 2.28; Zn -0.87 -2.73 -1.31; O 1.91 -1.91 -1.84; O 0.95 0.54 -3.17; Zn 2.86 -1.88 -0.11"}, "cell's_gap_eV": {"r²SCAN": 1.1, "HSE06": 2.13, "DD-PBE0": 2.83, "HISS": 3.09, "HSE06, relaxed": 2.21}, "calculated_static_permittivity_in_the_correction": 14.7, "charges": [{"charge": "+1", "starting_structures": "28", "hydrogen_is": "H on metal", "hydrogen": [{"nearest_O_Å": 2.602, "its_metals": "Zn at 1.62 Å (3 O), In at 1.91 Å (5 O)", "Bader_charge_e": -0.41}], "from_the_chosen_site_Å": 0.67, "film's_change": {"furthest_move": "O by 1.16 Å", "move_over_0.5_Å": "9 O, 1 Sn and 2 In", "bonds_broken": "4 In–O and 1 Sn–O", "bonds_made": "5 In–O, 2 Sn–O and 2 Zn–O"}, "atoms_within_3.5_Å_xyz": "H 0.00 0.00 0.00; Zn -0.31 -1.34 0.85; In 1.03 1.40 -0.79; O -1.02 1.95 -1.39; O 2.65 0.09 0.15; Zn 2.18 -1.72 -0.46; O -2.03 -0.91 -1.86; O -1.28 -0.90 2.47; O 1.06 -2.74 0.84; O 1.28 -1.76 -2.21; O -1.42 1.98 2.05; O -1.58 -2.74 0.41; O 0.98 2.97 0.71; In -2.76 0.41 1.59; Sn -1.59 0.63 -2.98", "H's_wavenumbers_cm⁻¹": [1753, 701, 430], "formation_energy_eV": {"r²SCAN": 2.05, "HSE06": 2.13, "DD-PBE0": 2.44, "HISS": 2.89, "HSE06, relaxed": 2.17}, "of_which_the_images'_correction_in_r²SCAN_eV": 0.1, "to_add_for_a_free_energy_eV": {"note": "Those two gases can't be in equilibrium together. In H₂, water sets a far lower potential for O, which wasn't calculated."}}, {"charge": "0", "starting_structures": "7, of which 7 gave electrons to the conduction band", "no_form": "r²SCAN found none here, and the hybrids weren't tried."}, {"charge": "−1", "starting_structures": "84, of which 62 gave electrons to the conduction band, 4 trapped their charge elsewhere in the film and 3 went to another place or bonding", "hydrogen_is": "H on metal", "hydrogen": [{"nearest_O_Å": 2.575, "its_metals": "Zn at 1.65 Å (3 O), In at 2.01 Å (5 O)", "Bader_charge_e": -0.46}], "trapped_electrons": {"of_the_highest_filled_level": "Sn with 4 O has 15% (and gains 0.73 e), In with 4 O has 14% (and gains 0.44 e)", "closest_of_those_metals": "Sn–In at 2.73 Å, against 3.10 in the perfect film"}, "from_the_chosen_site_Å": 0.73, "film's_change": {"furthest_move": "O by 1.11 Å", "move_over_0.5_Å": "5 O", "bonds_broken": "4 In–O, 1 Sn–O and 1 Zn–O", "bonds_made": "3 In–O and 2 Zn–O"}, "atoms_within_3.5_Å_xyz": "H 0.00 0.00 0.00; Zn 0.66 -1.36 0.65; In -1.65 0.32 1.11; O -0.36 -1.05 2.32; O -0.39 1.96 1.78; Sn 0.08 0.71 -2.62; O -0.57 -2.76 0.03; In 2.27 1.35 -1.11; O -1.06 -0.88 -2.55; O -0.68 2.43 -1.48; O -2.97 0.79 -0.66; O 3.30 -0.04 0.03; O 2.01 -2.76 0.50; Zn -0.69 -2.75 -2.00", "H's_wavenumbers_cm⁻¹": [1453, 984, 575], "trapped_electrons'_Kohn–Sham_level_eV": {"r²SCAN": -0.11, "HSE06": -0.76, "DD-PBE0": -1.43, "HISS": -1.38, "HSE06, relaxed": -0.81}, "formation_energy_eV": {"r²SCAN": 4.57, "HSE06": 4.22, "DD-PBE0": 3.92, "HISS": 4.25, "HSE06, relaxed": 4.17}, "of_which_the_images'_correction_in_r²SCAN_eV": 0.1, "to_add_for_a_free_energy_eV": {"for its H, against 0.05 bar of H₂": {"100 °C": 0.3}, "note": "Those two gases can't be in equilibrium together. In H₂, water sets a far lower potential for O, which wasn't calculated."}}], "level_(+1/−1)_from_the_conduction_edge_eV": {"r²SCAN": 1.26, "HSE06": 1.04, "DD-PBE0": 0.74, "HISS": 0.68, "HSE06, relaxed": 1.0}, "stable_charge_at_the_conduction_edge,_before_any_hop": {"r²SCAN": "+1", "HSE06": "+1", "DD-PBE0": "+1", "HISS": "+1", "HSE06, relaxed": "+1"}, "those_methods_agree_on_it": true, "notes": ["At charge +1, the film doesn't go back once the defect is undone, but in r²SCAN stays 0.24 eV over where it began.", "At charge −1, in r²SCAN, the highest filled level lies over the conduction edge or within 0.3 eV of it, so in a larger cell the band may take its electrons."], "note_on_the_runs": "A run of rough relaxations has up to four, with the time of all and the steps of the longest.", "run_times": ["rough r²SCAN relaxations of a search, in our DFT code, 60 runs (145 atoms): 67 to 1,620 s each on 4 vCPUs (AMD EPYC, AMD EPYC 9755, Intel Xeon).", "relaxations with a learned potential, and not DFT, 2 runs (145 atoms): 7 s each on one shared H100.", "r²SCAN relaxation and single point, in our DFT code, 5 runs (145 atoms): 140 to 441 s each on 8 vCPUs (AMD EPYC, AMD EPYC 9755, Intel Xeon).", "single points in HSE06, DD-PBE0, HISS, with the search for lower states, in our DFT code, 3 runs (145 atoms): 35 to 39 s each on one H100.", "HSE06 relaxation and single point, in our DFT code, 3 runs (145 atoms): 19 to 27 s each on one H100.", "r²SCAN force constants by finite differences, in our DFT code, 3 runs (145 atoms): 156 to 183 s each on 8 vCPUs (AMD EPYC).", "the molecule O₂ in each method, in our DFT code (2 atoms): 559 s on 8 vCPUs (Intel Xeon).", "the molecule H₂ in each method, in our DFT code (2 atoms): 128 s on 8 vCPUs (AMD EPYC).", "single points in r²SCAN, HSE06, DD-PBE0, HISS, with the search for lower states, in our DFT code (145 atoms): 110 s on one H100.", "single points in HSE06, with the search for lower states, in our DFT code (145 atoms): 33 s on one H100."]}